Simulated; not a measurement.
{"formula": "Cs2CuCl4", "space_group": "Pnma", "property": "the elastic constants, and the bulk, shear and Young's moduli", "method": {"name": "small strains, starting from the crystal as relaxed in revPBE", "program": "our DFT code", "run_in": "revPBE", "as_run": ["Our DFT code strained the relaxed crystal, in revPBE."], "in_general": "The cell is strained slightly along each independent direction, its atoms are relaxed, and the elastic constants are read from the stresses, in the ground state's own method and magnetic order. The moduli are Hill's means for a dense polycrystal at 0 K. They say how a perfect crystal gives at first, and nothing of when it yields or breaks. Our DFT code, VASP or ABINIT gives the forces and stresses, and our own scripts fit the constants to them. Outside our DFT code they also relax the atoms, and they correct VASP's stress for its cutoff."}, "notes": ["Our DFT code strained the relaxed crystal, in revPBE."], "caution": "Some of these results are doubtful; see the notes after them.", "values": {"bulk_modulus_in_GPa": null, "shear_modulus_in_GPa": null, "Young's_modulus_in_GPa": null}, "structure": {"cell": {"a": 10.442, "b": 8.097, "c": 13.01}, "sites": [["Cs", "4c", 0.01, 0.25, 0.1754], ["Cs", "4c", 0.1325, 0.25, 0.595], ["Cu", "4c", 0.2289, 0.25, 0.9161], ["Cl", "4c", 0.016, 0.25, 0.8744], ["Cl", "4c", 0.3402, 0.25, 0.069], ["Cl", "8d", 0.2191, 0.0091, 0.3627]], "relaxed_in": "revPBE", "starting_structure": "a measured one from the Crystallography Open Database"}, "notes_on_the_results": {"notes": ["Stiffness: a strain of about 1% moves atoms by up to 0.31 Å, too far for the stresses to be taken as linear in it, so there are no reliable elastic constants. The crystal is very soft along that motion, or unstable. Atoms of the site Cl2 move furthest, one of them roughly along b, under the strain ε₃ = −1%, ε₄ = −1.5% (x along a and y in the plane of a and b).", "A linear fit to the stresses all the same gives, in GPa, C₁₁ = 10.4, C₁₂ = 3.3, C₁₃ = 5.9, C₂₂ = 12.9, C₂₃ = 4.9, C₃₃ = 10.1, C₄₄ = −7.9, C₅₅ = 2.7, C₆₆ = −0.8 (atoms relaxed under strains of about 1%, x along a and y in the plane of a and b, averaged over magnetic domains). By those the crystal would be mechanically unstable. These numbers may be far off, and don't count as results."]}, "run_times": {"this_calculation": ["Our DFT code, revPBE relaxation in a fixed cell for the elastic constants, 9 runs (56 atoms, 24 k-points, spin-polarised): from 2.9 min (4 steps) to 9.4 min (7 steps) on 16 vCPUs, summing to 49 min."]}}